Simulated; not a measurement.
{"material": "amorphous Zr₀.₈Ga₀.₂O₁.₉ on GaN", "family": "amorphous insulators on GaN and silicon carbide", "design": {"channel": "GaN", "host": "Zr", "guest": "Ga", "share": 0.2, "nitrogen": 0}, "what": "band alignment of amorphous Zr₀.₈Ga₀.₂O₁.₉ on GaN(0001)", "method": "The line-up is the mean of 10 stacks in r²SCAN, and the insulator's edges are the median of 6 vibrating cells in dielectric-dependent PBE0. All were quenched with the learned potential PET-MAD. The channel's edges are HSE06's, with spin–orbit coupling. The code is our DFT code, but for the channel's lattice and spin–orbit shift and the permittivity, which are VASP's. The interfaces are abrupt, with no interlayer. A stack has a gap if r²SCAN gives it over 0.3 eV at its one k-point. The others are averaged in, and the barriers are unsound if they are the majority. The optical permittivity is from r²SCAN in VASP.", "check_against_measurements": {"summary": "Barriers for holes were compared with 18 photoemission values from three groups, mostly of simple oxides on GaN. A change of insulator within one group's values was 0.63 eV off, against 1.03 eV for predicting no change, but among the metal oxides alone it was hardly better than predicting no change. Barriers for electrons failed the same check (1.6 eV off, no better than no change), and oxynitrides, the interface's own dipole and the other properties are unchecked.", "properties": {"barrier for holes": {"bar": "missed, with an error in a change of 0.63 eV, where 0.5 was allowed and predicting no change gives 1.03", "least_change_taken_as_resolved": "0.65 eV"}}, "failed": {"barrier for electrons": "an error in a change of 1.63 eV, against a bar of 0.50 and 1.60 for predicting no change"}}, "known_limit": "Against 12 measured cases on GaN and SiC, ten of this method's conduction edges were within about 0.8 eV, as often high as low. MgO's was about 3 eV too low, and that of an oxide of Al and Ti 1.5 eV too high. So a change in the barrier for electrons between insulators was no better than predicting none.", "caveats": ["By our own rule, a cell is partly crystallised if its cations' strongest Bragg peak is over half a perfect crystal's. Glassy ones have 0.15 to 0.4 of it, and some lie between.", "The hybrid's gaps of these glasses can miss those of real films by about 2 eV either way. Silica's is 9.9 eV against a measured 8.9 (Afanas'ev and Stesmans, 2000), and MgO's barriers on GaN are 2.3 eV for holes and 0.1 for electrons, against a measured 1.2 and 2.8 (Supardan and colleagues, 2019)."], "against_photoemission": "This very pair wasn't compared. In the check's ZrO₂ on GaN, the insulator's conduction edge over the channel's valence edge is 0.32 eV below one group's measured value, and the barrier for holes is 0.75 eV above one group's measured value. This design may miss by another amount.", "percent_of_stacks_with_a_gap": 100.0, "channel_gap_ev": 3.154, "values": {"electron_barrier_ev": 1.258, "hole_barrier_ev": 1.121, "insulator_gap_ev": 5.533, "density_g_cm3": 5.136, "optical_permittivity": 4.244}, "standard_errors_of_sampling": {"electron_barrier_ev": 0.086, "hole_barrier_ev": 0.05, "insulator_gap_ev": 0.079, "density_g_cm3": 0.064, "optical_permittivity": 0.046}, "partly_crystallised_but_counted_with_the_rest": {"stacks": "0 of 10", "cells_of_the_glass": "0 of 6"}, "definitions": "The barrier for holes is the channel's valence edge less the insulator's, and that for electrons is the insulator's conduction edge less the channel's. By our own rule, the glass's valence edge passes over one filled level for every 20 anions, which in oxides usually puts it 0.2 to 0.7 eV under the highest, and with nitrogen can put it further. Its conduction edge passes over up to as many empty levels that are spread over fewer than ten atoms.", "run_times": ["r²SCAN and HSE06 on the channel's crystal in our DFT code (4 atoms): 11 s on 16 vCPUs (Intel Xeon).", "melt, quench and vibrations of the glass with PET-MAD, 6 runs (116 atoms): 1,118 to 2,377 s each on 4 vCPUs (AMD EPYC, Intel Xeon).", "r²SCAN relaxation of the glass in our DFT code, 6 runs (116 atoms): 289 to 874 s each on 16 vCPUs (AMD EPYC, Intel Xeon).", "levels of the glass in our DFT code, once with HSE06 and twice with dielectric-dependent PBE0, 6 runs (116 atoms): 383 to 644 s each on 16 vCPUs (AMD EPYC, Intel Xeon).", "melt and quench of the insulator on the channel with PET-MAD, 10 runs (293 atoms): 792 to 1,807 s each on 16 vCPUs (AMD EPYC, Intel Xeon).", "r²SCAN relaxation of the stack in our DFT code, 10 runs (383 atoms): 392 to 703 s each on 16 vCPUs (AMD EPYC, Intel Xeon)."]}